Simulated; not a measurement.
{"formula": "CaPd3V4O12", "space_group": "R-3", "property": "plasma frequency and Fermi velocity", "method": {"name": "r²SCAN+U (U = 1 eV on V)", "program": "The DFT code and BoltzTraP2 26.3.1", "known_error": "In our tests on 28 metals, its plasma frequencies missed the measured ones by 13% in the median and were mostly too high, most of all in the magnets Fe and FeSn, at 1.7 and 2.6 times the measured."}, "notes": ["BoltzTraP2 interpolated the bands from 1472 irreducible k-points. The sums over the Fermi surface are at 300 K, without spin–orbit coupling, averaged over magnetic domains. The plasma frequency is Drude's, unscreened. All electrons are taken to have one mean free path λ, which isn't calculated. Correlations that make electrons heavier are left out.", "These figures depend on the U, and this method can leave a real Mott insulator metallic.", "These are the figures of the magnetic order that is given, and can change much with that order.", "The remaining notes are on the crystal's structure and ground state.", "The measured crystal that matches it was made under high pressure, and may be only metastable at normal pressure.", "r²SCAN+U can choose the wrong magnetic order, or give one to a crystal that really has none.", "A U can give moments to a compound with one d electron that really has none, as it does the metal SrVO₃, and VO₂, whose ions really pair.", "With a U, an order of the d orbitals can distort a crystal far more than it really does."], "caution": "Some of these results are doubtful; see the notes after them.", "structure": {"cell": {"a": 10.525, "c": 6.373}, "sites": [["Ca", "3a", 0, 0, 0], ["Pd", "9e", 0.5, 0, 0], ["V", "3b", 0, 0, 0.5], ["V", "9d", 0.5, 0, 0.5], ["O", "18f", 0.0211, 0.1568, 0.6836], ["O", "18f", 0.0421, 0.2605, 0.0683]], "relaxed_in": "r²SCAN+U (U = 1 eV on V)", "starting_structure": "a measured one from the Crystallography Open Database"}, "values": {"plasma_frequency_eV": 0.24, "rms_fermi_velocity_1e5_m_per_s": 0.79, "resistivity_times_mean_free_path_1e-16_ohm_m2": 809, "lowest_plasma_frequency_eV": 0.21, "highest_plasma_frequency_eV": 0.28, "resistivity_times_mean_free_path_along_best_axis_1e-16_ohm_m2": 655, "resistivity_times_mean_free_path_along_worst_axis_1e-16_ohm_m2": 917, "spin_polarisation_of_current_percent": 97}, "ground_state": {"method": "r²SCAN+U", "program": "dft", "energy_above_hull_meV_per_atom": 112, "magnetic_order": "ferromagnetic"}, "notes_on_the_results": {"notes": ["The plasma frequency is 0.21 eV in the ab plane and 0.28 along c, with a root mean square of 0.24.", "The resistivity times λ is 917 × 10⁻¹⁶ Ω m² in the ab plane and 655 along c, with a harmonic mean of 809.", "The mean plasma frequency is 0.24 eV for the majority spin and 0.03 eV for the minority spin, which add in squares. In these sums the two spins have 0.03 and 0.00 states per eV and atom. With one relaxation time, the current's spin polarisation is 97%, in favour of the majority spin.", "A plasma frequency under 0.2 eV may be mostly the k-mesh's noise.", "In this method it has few carriers, whose number rests on a slight overlap of the bands, so these figures are only rough.", "The remaining notes are on the crystal's structure and ground state.", "The crystal's relaxation began in space group Im-3 with 20 atoms in the primitive cell, and didn't keep that symmetry.", "The crystal comes out as a metal with its U, which suits insulators: a U favours moments, and an order of charges or orbitals that would open a gap can be missed."]}, "run_times": {"this_property": ["r²SCAN+U single point with band energies, 8 runs (20 atoms, 8×8×8 k-mesh, spin-polarised): from 82 s (bands at 197 k-points) to 2.3 min (bands at 491 k-points) on 16 vCPUs (AMD EPYC), summing to 14 min.", "BoltzTraP2, band interpolation and Boltzmann transport, 3 runs (20 atoms, 10 bands): from 7 s (197 irreducible k-points) to 15 s (1,472 irreducible k-points) on 4 vCPUs (AMD EPYC), summing to 30 s.", "Together these used 3.9 vCPU-hours."]}}